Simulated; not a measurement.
{"material": "amorphous Ge₂₆Sb₁₃As₅Se₅₆", "nominal_atomic_percent": {"As": 5.0, "Ge": 26.0, "Sb": 13.0, "Se": 56.0}, "how_its_cells_were_made": "A learned potential (a NEP) cooled 6 melts of about 100 atoms (starting temperature 1200 K) at 0.7 K/ps, under 0.3 GPa, and another, PET-MAD, annealed them. VASP, in r²SCAN+rVV10 without spin, then relaxed each glass's atoms and volume at 0 K. The melts were cooled under a load, which was chosen to bring six trial glasses near their measured densities. So fast a quench leaves more disorder than a real glass has, and the composition may really crystallise or unmix.", "cell": "Number 2 of 6. One cell's values scatter about the glass's.", "atoms_in_the_cell": {"As": 5, "Ge": 26, "Sb": 13, "Se": 56}, "structure": {"method": "A learned potential's quench, last relaxed in r²SCAN+rVV10 by our DFT code.", "cubic_cell_side_angstrom": 14.287, "positions_angstrom": {"As": [[12.31, 7.28, 0.54], [9.27, 5.61, 5.23], [6.36, 3.43, 2.91], [1.07, 12.31, 10.74], [12.6, 8.37, 4.42]], "Ge": [[8.84, 8.05, 12.76], [4.14, 7.71, 4.29], [5.0, 12.62, 3.34], [7.7, 10.98, 0.44], [1.17, 5.99, 12.72], [6.43, 9.68, 5.7], [13.45, 11.15, 13.94], [6.66, 0.48, 5.38], [12.41, 3.79, 1.01], [7.43, 3.92, 5.11], [13.29, 11.95, 7.49], [13.03, 13.66, 14.05], [13.53, 11.28, 3.77], [7.38, 0.27, 1.44], [8.9, 0.95, 9.98], [3.34, 13.33, 11.05], [10.59, 8.89, 14.25], [5.57, 10.61, 1.84], [1.75, 7.67, 10.16], [11.45, 6.84, 2.83], [12.57, 0.28, 9.85], [4.96, 1.2, 3.37], [7.26, 4.82, 8.52], [8.93, 7.62, 6.83], [0.32, 4.52, 8.45], [1.26, 0.3, 2.8]], "Sb": [[2.18, 10.65, 7.25], [5.2, 1.73, 9.71], [6.86, 12.29, 9.76], [11.43, 8.78, 9.78], [6.88, 4.28, 12.66], [11.43, 0.63, 3.16], [2.83, 11.72, 0.11], [0.83, 3.55, 0.71], [0.36, 6.97, 4.05], [11.27, 3.9, 7.56], [5.61, 5.68, 1.64], [7.67, 8.24, 9.22], [0.08, 1.67, 6.58]], "Se": [[8.48, 13.22, 14.13], [4.61, 4.24, 13.98], [9.88, 6.92, 10.9], [0.75, 3.69, 12.41], [1.05, 0.34, 0.42], [11.26, 7.52, 7.42], [7.0, 0.9, 11.42], [11.26, 5.2, 13.8], [6.15, 8.72, 3.28], [7.53, 13.21, 3.49], [8.27, 2.52, 1.71], [13.75, 9.63, 1.39], [5.54, 4.42, 10.36], [1.59, 12.46, 3.68], [3.93, 9.42, 0.62], [4.65, 12.09, 12.56], [1.12, 13.1, 7.81], [9.41, 9.94, 1.73], [12.04, 12.13, 9.45], [1.14, 6.23, 0.75], [3.22, 6.75, 11.77], [3.74, 5.53, 3.48], [8.79, 9.69, 5.59], [5.31, 7.63, 6.38], [14.05, 9.71, 7.23], [5.78, 3.81, 6.81], [9.14, 3.26, 9.35], [12.18, 12.62, 5.57], [2.75, 2.03, 3.65], [12.25, 4.63, 3.26], [9.03, 6.57, 3.07], [5.09, 0.58, 0.99], [8.69, 1.94, 5.34], [9.34, 10.21, 9.29], [13.77, 1.7, 3.59], [6.1, 10.2, 8.33], [10.64, 0.43, 11.45], [3.42, 1.38, 11.55], [2.11, 8.94, 4.49], [4.49, 13.2, 8.93], [13.88, 4.28, 6.19], [12.1, 12.63, 2.15], [11.78, 1.38, 7.07], [7.65, 10.14, 12.49], [14.02, 7.45, 11.44], [6.81, 6.86, 13.09], [8.3, 13.79, 8.16], [12.61, 4.47, 9.73], [11.47, 10.46, 12.67], [1.23, 10.62, 12.62], [5.11, 11.64, 5.54], [0.05, 14.23, 11.73], [2.86, 9.69, 9.63], [11.21, 1.71, 0.76], [1.42, 2.48, 8.78], [1.64, 6.47, 8.12]]}}, "density": {"method": "The volume that VASP's r²SCAN+rVV10 gave after the learned potential's quench.", "known_error": "It was about 4% under the measured density in 32 chalcogenide glasses and films.", "g_per_cm3": 4.71}, "thermal_conductivity": {"method": "Calculated by the harmonic theory of Allen and Feldman, in r²SCAN+rVV10 without spin, by our plane-wave PAW DFT code. That relaxed the cell's atoms again at its volume, to 0.003 eV/Å, and found its force constants by perturbation theory, at 300 eV and Γ. They were interpolated to 4×4×4 wavevectors, with the long-ranged forces of the Born charges. A mode's diffusivity sums its couplings to the others by the heat flux, and we gave that sum's delta function a Gaussian's standard deviation of 0.39 meV, which is four spacings of the lower half of the modes. The modes have Bose–Einstein statistics, and the structure is frozen at every temperature. Anharmonicity, the long free paths of sound waves, any electrons' heat and a film's interfaces are left out.", "known_error": "It usually reads low, and it failed its check on changes. For about 35 chalcogenide glasses and films at room temperature, it gave a median of about 0.75 of the measured value, and 0.6 to 1.15 for eight in ten. Most bulk selenides read about 0.7, as did Ge₂Sb₂Te₅, the best-measured film, while one laboratory's films and two Te-rich glasses mostly read high. It followed the changes among bulk Ge–Ga–Se glasses, but among like tellurides it did worse than assuming none. Other temperatures are unchecked, and many such glasses soften or crystallise below 600 K.", "at_300_k_w_per_m_k": 0.164, "along_x_y_and_z_at_300_k_w_per_m_k": [0.146, 0.172, 0.173], "by_temperature_w_per_m_k": {"100 K": 0.148, "150 K": 0.157, "200 K": 0.161, "250 K": 0.163, "300 K": 0.164, "400 K": 0.165, "500 K": 0.166, "600 K": 0.166}}, "dielectric_response": {"method": "Perturbation theory in r²SCAN+rVV10 by our DFT code, on one shifted k-point, with the ions' part from the harmonic modes at Γ. One soft mode can dominate that part in a cell.", "known_error": "These weren't checked against measurements, and defect levels in a quenched cell's gap can inflate them. In 99 chalcogenide cells the electronic constant was a median 6% above that of a method in VASP, and the static one 9%. In this cell, the program warned that the k-points may be too few for this response.", "electronic_dielectric_constant": 9.79, "static_dielectric_constant": 18.9, "mean_born_charges_e": {"As": 0.72, "Ge": 2.27, "Sb": 2.67, "Se": -1.74}}, "run_times": ["r²SCAN+rVV10 relaxation, perturbation theory with a field and Allen–Feldman sums in our DFT code (100 atoms): 1,059 s on 16 vCPUs (AMD EPYC)."]}